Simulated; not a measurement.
{"formula": "CoCu3Be4", "space_group": "P4/mmm", "property": "relaxed structure and formation energy", "method": {"name": "r²SCAN", "program": "dft", "known_error": "On alloys and other crystals with few anions or none in our tests, it missed measured formation enthalpies by 0.05 eV per atom and volumes by 1.5% on average. Its competing phases and elements may have used any of our builds. Put on one zero, their energies agreed within 0.13 meV per atom in nine of ten, but about one magnetic run in fifty ended in another state."}, "notes": ["A learned potential took the relaxation's first steps, and DFT finished it. No distortion of lower symmetry was looked for, except any that an order of spins or orbitals brings, so the crystal may be unstable against one.", "The hull is built from a list of measured and predicted phases of these elements, in the same method. Most of those were relaxed by a learned potential and then loosely by DFT, which in a few left the potential's cell as it was.", "In our tests the cohesive energies of 22 transition metals missed by 0.4 eV per atom on average, and a compound carries its elements' errors in proportion.", "The states at the Fermi level are averaged over about 0.1 eV.", "A label such as Cu1 counts that element's sites, in the structure's order.", "The formation energy is relative to ferromagnetic fcc Co (lower in r²SCAN than its usual form), fcc Cu and hcp Be.", "Our list of phases has no other structure of this formula, so none was compared.", "r²SCAN puts the magnetic metals Cr, Fe and Co too low in energy beside many of their compounds, so one that has been made can seem unstable, most of all where that element is among its competing phases. In our tests, the formation energies of CoSb, Co₂P, Zr₂Co, HfCo₂, FeGe, FeSi and Cr₃Si lay about 0.1 to 0.2 eV per atom above measured ones, but those of Pt's alloys with Cr or Fe (CrPt₃, FePt, FePt₃ and Fe₃Pt) lay about as far below."], "structure": {"cell": {"a": 2.628, "c": 10.745}, "sites": [["Co", "1a", 0, 0, 0], ["Cu", "1b", 0, 0, 0.5], ["Cu", "2g", 0, 0, 0.243], ["Be", "2h", 0.5, 0.5, 0.1093], ["Be", "2h", 0.5, 0.5, 0.3751]], "relaxed_in": "r²SCAN", "before_relaxation": {"source": "a calculated one from the Alexandria database", "space_group": "P4/mmm", "cell": {"a": 2.662, "c": 10.718}, "sites": [["Co", "1a", 0, 0, 0], ["Cu", "1b", 0, 0, 0.5], ["Cu", "2g", 0, 0, 0.2444], ["Be", "2h", 0.5, 0.5, 0.1106], ["Be", "2h", 0.5, 0.5, 0.3763]]}}, "values": {"formation_energy_eV_per_atom": -0.152, "energy_above_hull_meV_per_atom": 6, "cohesive_energy_eV_per_atom": 4.1, "band_gap_eV": 0.0, "states_at_fermi_level_per_eV_per_atom": 0.24, "unenhanced_sommerfeld_coefficient_mJ_per_K2_per_mol_of_atoms": 0.57, "density_g_per_cm3": 6.39, "volume_Å3_per_atom": 9.28, "magnetic_order": "none", "dimensions_of_bonding": 3, "is_polar": false, "nearest_neighbours_Å": {"Co–Be": 2.2, "Cu–Be": 2.29}, "neighbours": {"Co": "8 Be at 2.20 Å, 2 Cu at 2.61 Å and 4 Co at 2.63 Å", "Cu1": "8 Be at 2.29 Å and 6 Cu (4 at 2.63 and 2 at 2.76 Å)", "Cu2": "8 Be (4 at 2.34 and 4 at 2.35 Å), 1 Co at 2.61 Å and 5 Cu (4 at 2.63 and 1 at 2.76 Å)", "Be1": "4 Co at 2.20 Å, 4 Cu at 2.35 Å and 5 Be (1 at 2.35 and 4 at 2.63 Å)", "Be2": "8 Cu (4 at 2.29 and 4 at 2.34 Å) and 5 Be (4 at 2.63 and 1 at 2.68 Å)"}, "lowest_mixture_of_other_formulas": [{"formula": "CuBe", "space_group": "Pm-3m", "share_of_atoms": 0.5, "formation_energy_eV_per_atom": -0.114, "structure_is_from": "the Materials Project"}, {"formula": "CoCuBe2", "space_group": "P4/mmm", "share_of_atoms": 0.5, "formation_energy_eV_per_atom": -0.202, "structure_is_by_analogy": true}], "energy_above_that_mixture_meV_per_atom": 6}, "notes_on_the_results": {"notes": ["The relaxed crystal is itself among the listed phases, one from Alexandria.", "No lower state came from starting with parallel or opposed spins."]}, "run_times": {"relaxation_and_ground_state": ["The learned potential PET-OMat, first guess at the structure, which DFT may not use (8 atoms): 11 s on 4 vCPUs (AMD EPYC).", "r²SCAN single point, 9 runs: from 7 s (8 atoms, 484 k-points, light settings) to 30 s (16 atoms, 256 k-points, spin-polarised, light settings) on 4 vCPUs (Intel Xeon), summing to 1.9 min.", "r²SCAN single point (16 atoms, 256 k-points, spin-polarised, light settings): 6 s on 16 vCPUs (AMD EPYC).", "r²SCAN relaxation (8 atoms, 484 k-points, 7 steps): 12 s on 4 vCPUs (Intel Xeon).", "r²SCAN single point with band energies (8 atoms, 576 k-points, bands at 275 k-points): 11 s on 4 vCPUs (Intel Xeon).", "Together these used 12 vCPU-minutes."]}}